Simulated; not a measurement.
{"fragment": "SiH3", "formula": "SiH3", "face": "C54-TiSi₂(131)", "about": "Part of a network of reactions for the thermal atomic layer deposition of TiSi2 on itself. The slab was cut from the crystal at rev-vdW-DF2's lattice (a = 4.805, b = 8.267, c = 8.541 Å), and is 7.5 Å thick, with its lowest 50% of atoms held and Si and Ti outermost. In rev-vdW-DF2 its surface energy is 10% above that of the lowest face that was tried, (111), at chemical potentials midway between those of the film's equilibria with its two neighbouring solids. In rev-vdW-DF2's tests of this slab with Cl, CO and an adatom, a finer k-mesh than the energies' moved an energy of adsorption by up to 0.01 eV (0.8%), a wider cell (where the site was the same) by 0.008 eV (0.5%), and more held layers by 0.01 eV (0.7%), where the percentages are of those energies' mean size. By rev-vdW-DF2's static energies this ending would take up more Si even at the film's Si-poor limit, so a lone fragment here binds to a face that would probably be partly covered. The film is taken to be this form of the crystal, though it may grow in another, or be amorphous.", "method": "Plane-wave PAW DFT. rev-vdW-DF2 made the structures and vibrations, from starts that learned potentials proposed, and r²SCAN+rVV10, optB88-vdW and RPBE are single points on those structures. optB88-vdW is close kin to rev-vdW-DF2, so their agreement shows little, and RPBE has no dispersion, so it binds large fragments too weakly. A star marks what is adsorbed. Each fragment is alone in its cell on a clean face, where a film that grows is crowded and rough. Energies are electronic, with no zero-point energy unless they say so. The slab is Ti24Si48, with its lowest 36 atoms held, in a cell of 1.11 nm² by 25 Å, with a dipole correction. Its k-mesh is 2×2 shifted for structures and 3×3 shifted for energies, which are extrapolated from a Gaussian smearing of 0.2 eV. Each energy had a search for lower electronic states. rev-vdW-DF2's also tested for a magnet, and the other methods have spin only where it found one. Free molecules and solids were relaxed in rev-vdW-DF2 too, in cells and meshes of their own, and each method has one cutoff for them and the slab. Atoms count as bonded within 1.22 times the sum of their covalent radii plus 0.1 Å, and hollows of different stacking aren't told apart. Wavenumbers are with the slab held still, so by the reduced mass the stretch of a bond to one of its atoms is too low, by up to about half where that atom is much the lighter.", "search": "The learned potential PET-MAD relaxed 32 starts, which were made by docking it at random sites. It then tried 16 changes to the lowest. Another learned potential relaxed 96 more starts. DFT relaxed 3 of the proposed structures.", "known_errors": ["Against 9 binding energies of H, O and small molecules on Ru, Rh and Ir, derived from measurements, the mean absolute error was 0.33 eV (29% of the mean size) in rev-vdW-DF2, 0.49 (43%) in r²SCAN+rVV10, 0.33 (29%) in optB88-vdW and 0.29 (25%) in RPBE. In rev-vdW-DF2, all of them were too strong. RPBE's error is mostly that of NH₃ and two alkanes, which it binds too weakly or not at all. In rev-vdW-DF2, 7 differences between them of over 0.2 eV (0.61 on average) were 25% off, and 100% had the right sign. So rev-vdW-DF2 missed our pass mark (0.2 eV and 25%, with differences under 50% off and 85% right in sign). Trends between faces are barely tested. No measured case had a halogen, a precursor or a large ligand, or was on Mo or a compound.", "A random 75 early fragments were searched again, about three times as hard and from another seed. In rev-vdW-DF2 that found a state over 0.1 eV lower (3% of a mean formation energy) in 6 of them, by at most 0.8 eV. The larger ones among them had had about 50 to 65 starts on PET-MAD, where later ones have 112."], "first_starts_that_became_something_else_on_PET-MAD": {"SiH2* + H*": 1}, "formation_energy_eV": {"reaction": "SiH4(g) → SiH3* + 0.5 H2(g)", "rev-vdW-DF2": -1.44, "r²SCAN+rVV10": -1.58, "optB88-vdW": -1.31, "RPBE": -0.91, "range": "0.67 eV, 51% of their mean size (0.27 eV without RPBE)", "signs": "agree"}, "in_rev-vdW-DF2": {"bonded": "Si to 3 Si and 2 Ti; H to 1 Ti (×2)", "bonds_to_the_slab_Å": {"Si1–Si(s)": [2.49, 2.54, 2.61], "Si1–Ti(s)": [2.75, 2.8], "H2–Ti(s)": [1.98], "H4–Ti(s)": [1.91]}, "own_bonds_Å": {"Si1–H2": 1.65, "Si1–H3": 1.5, "Si1–H4": 1.68}, "bader_charge_e": -0.38, "bader_charges_e": {"Si1": 1.49, "H2": -0.63, "H3": -0.62, "H4": -0.61}, "work_function_eV": {"clean": 4.38, "with_it": 4.6}, "d_band_centre_of_the_bonded_atoms_when_clean_eV": 0.95, "largest_move_of_a_slab_atom_Å": 0.23, "wavenumbers_cm-1": "190 220 263 494 522 625 714 1140 1221 1261 1341 2078", "poses_and_their_eV_above_it_on_the_structures_mesh": [["Si to 3 Si and 2 Ti; H to 1 Ti (×2)", 0.0], ["Si to 1 Si and 2 Ti; H to 1 Ti (×2)", 0.38], ["Si to 1 Si and 1 Ti; H to 1 Ti", 0.45]], "structure_Å": "Si1 0.00 0.00 1.24; H2 1.59 0.12 1.68; H3 -0.56 0.53 2.53; H4 -0.31 -1.59 1.65; Si(s) 1.01 -1.10 -0.81; Si(s) -1.88 0.17 -0.56; Si(s) -0.13 2.09 -0.10; Ti(s) -1.11 -2.19 0.02; Ti(s) 2.37 0.88 0.03"}, "run_times": ["a search for a fragment's poses with the learned potential PET-MAD (76 atoms): 88 s on 16 vCPUs (Intel Xeon).", "relaxations with a learned potential, and not DFT (76 atoms): 12 s on one shared H100.", "rev-vdW-DF2 relaxation of a slab, 4 runs (72 to 76 atoms): 31 to 166 s each on 16 vCPUs (AMD EPYC, Intel Xeon).", "rev-vdW-DF2 single point on a slab, with a search for lower electronic states, 3 runs (72 to 76 atoms): 14 to 344 s each on 16 vCPUs (AMD EPYC).", "r²SCAN+rVV10 single point on a slab, with a search for lower electronic states, 2 runs (72 to 76 atoms): 80 to 104 s each on 16 vCPUs (AMD EPYC).", "optB88-vdW single point on a slab, with a search for lower electronic states, 2 runs (72 to 76 atoms): 31 to 42 s each on 16 vCPUs (AMD EPYC).", "RPBE single point on a slab, with a search for lower electronic states, 2 runs (72 to 76 atoms): 40 to 101 s each on 16 vCPUs (Intel Xeon).", "rev-vdW-DF2 force constants of an adsorbate by finite differences in the DFT code (76 atoms): 300 s on 16 vCPUs (Intel Xeon)."]}